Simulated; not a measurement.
{"formula": "Sc2CuAl3", "space_group": "R-3m", "property": "phonon spectrum", "method": {"name": "harmonic phonons by finite displacements in r²SCAN", "program": "The DFT code for the forces and phonopy 4.13 for the interpolation, with our own scripts for the force constants and sums", "known_error": "In our tests on crystals that r²SCAN makes metals without moments, the entropy at 298 K was typically 2% from the measured one and at worst 13% too low (13 crystals), the highest optical frequency at Γ, without any longitudinal shift, typically 4% and at worst 14% (14), and the zone's boundary wasn't tested."}, "notes": ["The force constants are from frozen waves at 6 distinct wavevectors, on a superlattice that is at least 10 Å across.", "The electrons are smeared by 0.15 eV, which weakens any anomaly that comes from the Fermi surface.", "The sums over the modes are given whether or not the crystal survives to each temperature, and leave out anharmonicity, thermal expansion and the electrons' part.", "The k-points can move a metal's low modes far: in our tests a denser mesh raised one by half in one metal, and made a large imaginary one real in another.", "An instability that the Fermi surface causes between the calculated wavevectors could be missed, as could a weak one to a uniform strain.", "The Debye temperature is that of a Debye spectrum with the same mean frequency, and can lie far from the usual one, which rests on the sound waves.", "The dispersion's lines are in the reciprocal axes of the conventional cell, and run from Γ up to the wave that doubles the primitive cell. A point with * is interpolated, which is least sure for the lowest branches, and can make a real mode imaginary.", "Wavevectors q are in the reciprocal axes of the conventional cell."], "caution": "The crystal's structure or ground state is in some doubt; see the notes after the results.", "values": {"has_imaginary_modes": false, "highest_frequency_cm-1": 450, "optical_frequencies_at_gamma_cm-1": [132, 132, 193, 200, 200, 208, 224, 228, 228, 246, 246, 284, 340, 340, 450], "frequencies_at_zone_boundary_cm-1": {"q = (1/2, 0, 1/2)": [106, 106, 146, 151, 151, 174, 182, 200, 202, 211, 246, 257, 264, 265, 284, 297, 336, 409], "q = (0, 1/2, 1)": [106, 120, 147, 155, 169, 170, 187, 192, 195, 202, 232, 258, 263, 272, 289, 295, 345, 403], "q = (0, 0, 3/2)": [119, 119, 146, 146, 154, 154, 176, 198, 208, 218, 218, 228, 238, 238, 255, 337, 337, 443]}, "dispersion_cm-1": {"(ζ, 0, 0)": {"ζ = 0": [0, 0, 0, 132, 132, 193, 200, 200, 208, 224, 228, 228, 246, 246, 284, 340, 340, 450], "ζ = 3/8*": [101, 102, 113, 139, 166, 178, 183, 192, 208, 214, 246, 258, 261, 266, 272, 307, 342, 416], "ζ = 3/4*": [107, 110, 141, 146, 163, 179, 183, 193, 204, 211, 229, 237, 241, 251, 278, 324, 339, 429], "ζ = 9/8*": [102, 107, 135, 136, 166, 173, 179, 190, 208, 210, 222, 229, 237, 247, 276, 333, 338, 441], "ζ = 3/2": [106, 120, 147, 155, 169, 170, 187, 192, 195, 202, 232, 258, 263, 272, 289, 295, 345, 403]}, "(ζ, ζ, 0)": {"ζ = 0": [0, 0, 0, 132, 132, 193, 200, 200, 208, 224, 228, 228, 246, 246, 284, 340, 340, 450], "ζ = 1/6*": [81, 88, 109, 133, 151, 183, 190, 193, 212, 217, 234, 249, 256, 259, 276, 317, 345, 427], "ζ = 1/4*": [105, 113, 117, 143, 173, 174, 186, 187, 214, 222, 240, 249, 264, 269, 282, 290, 355, 404], "ζ = 1/3*": [108, 115, 144, 153, 164, 174, 185, 185, 209, 237, 242, 244, 262, 268, 271, 293, 375, 379], "ζ = 1/2": [106, 120, 147, 155, 169, 170, 187, 192, 195, 202, 232, 258, 263, 272, 289, 295, 345, 403]}, "(0, 0, ζ)": {"ζ = 0": [0, 0, 0, 132, 132, 193, 200, 200, 208, 224, 228, 228, 246, 246, 284, 340, 340, 450], "ζ = 3/8*": [41, 41, 72, 132, 132, 190, 196, 196, 208, 218, 230, 230, 245, 245, 285, 339, 339, 450], "ζ = 3/4": [79, 79, 133, 133, 136, 184, 185, 185, 208, 212, 229, 229, 242, 242, 282, 337, 337, 448], "ζ = 9/8*": [109, 109, 135, 135, 169, 169, 170, 196, 208, 209, 222, 222, 240, 240, 270, 337, 337, 445], "ζ = 3/2": [119, 119, 146, 146, 154, 154, 176, 198, 208, 218, 218, 228, 238, 238, 255, 337, 337, 443]}}, "density_of_states": {"bin_width_cm-1": 25, "percent_of_modes": [0, 0, 1, 2, 10, 7, 10, 15, 11, 12, 12, 7, 2, 5, 1, 1, 3, 2, 0]}, "mean_frequency_cm-1": 220, "mean_frequency_by_element_cm-1": {"Sc": 189, "Cu": 138, "Al": 269}, "debye_temperature_of_the_mean_frequency_K": 423, "widest_gap_cm-1": 0, "zero_point_energy_meV_per_atom": 41.0, "vibrational_free_energy_meV_per_atom": {"50 K": 41, "100 K": 39, "200 K": 26, "298 K": 3, "600 K": -108, "1000 K": -314}, "vibrational_entropy_J_per_K_mol_atoms": {"50 K": 1.2, "100 K": 6.5, "200 K": 17.9, "298 K": 26.5, "600 K": 43.0, "1000 K": 55.5}, "isochoric_heat_capacity_J_per_K_mol_atoms": {"50 K": 3.7, "100 K": 12.2, "200 K": 20.1, "298 K": 22.5, "600 K": 24.3, "1000 K": 24.7}, "isochoric_specific_heat_at_298_K_J_per_g_K": 0.576, "mean_on_site_force_constant_N_per_m": {"Sc": 100, "Cu": 79, "Al": 124}, "rms_displacement_along_one_axis_at_298_K_Å": {"Sc": 0.077, "Cu": 0.089, "Al": 0.077}, "rms_displacement_along_one_axis_at_0_K_Å": {"Sc": 0.046, "Cu": 0.046, "Al": 0.051}, "rms_displacement_by_axis_at_298_K_Å": {"Sc": {"c": 0.073, "perpendicular to c": 0.079}, "Cu": {"c": 0.072, "perpendicular to c": 0.097}, "Al": {"c": 0.084, "perpendicular to c": 0.073}}}, "structure": {"cell": {"a": 5.329, "c": 12.47}, "sites": [["Sc", "6c", 0, 0, 0.3754], ["Cu", "3a", 0, 0, 0], ["Al", "9d", 0.5, 0, 0.5]], "relaxed_in": "r²SCAN", "starting_structure": "a calculated one, made by putting other elements into a structure from the Materials Project or the Crystallography Open Database and relaxing it with the learned potential PET-OMat"}, "ground_state": {"method": "r²SCAN", "program": "dft", "energy_above_hull_meV_per_atom": 0, "magnetic_order": "none", "kind_of_order_is_decided_in_this_method": false}, "notes_on_the_results": {"notes": ["The zone's boundary is listed only where a wave doubles the cell. The softest mode there has 82% of its kinetic energy on Cu and 14% on Al. Cu moves furthest.", "The spectrum has no gap wider than 6 cm⁻¹.", "The remaining notes are on the crystal's structure and ground state.", "The magnetic order is undecided, since the lowest states are too close to rank with confidence."]}, "run_times": {"this_property": ["r²SCAN single point (6 atoms, 1,024 k-points): 7 s on 4 vCPUs (AMD EPYC).", "r²SCAN single point, 33 runs: from 13 s (6 atoms, 1,024 k-points) to 2.3 min (24 atoms, 256 k-points) on 16 vCPUs, summing to 22 min.", "phonopy, phonon spectrum and thermal properties from given force constants (6 atoms): 2 s on 4 vCPUs (AMD EPYC).", "phonopy, phonon density of states from given force constants (6 atoms): 2 s on 4 vCPUs (AMD EPYC).", "phonopy, phonon dispersion from given force constants (6 atoms): 2 s on 4 vCPUs (AMD EPYC).", "Together these used 5.9 vCPU-hours."]}}